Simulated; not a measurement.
{"property": "capture of carriers at a defect's level", "host": "zinc-blende GaAs", "formula": "GaAs", "space_group": "F-43m", "defect": "Si on a site of As next to a vacancy of As", "symbol": "Si_As–v_As", "level": "(-1/-2)", "series": ["Capture at the levels of Si_As–v_As in zinc-blende GaAs", "Capture at the (-1/-2) level of Si_As in zinc-blende GaAs, alone and with a neighbouring defect", "Capture at the (-1/-2) level of v_As in zinc-blende GaAs, alone and with a neighbouring defect"], "method": "Every value is calculated by DFT, and not measured, in our plane-wave PAW DFT code. Each is under its method's name: the screened hybrid HSE06; DD-r²SCAN, which is r²SCAN with a share of 1/ε∞ = 0.086 of unscreened exact exchange; the middle-range hybrid HISS; or plain r²SCAN, whose gap is too narrow. The cell has 216 sites, on r²SCAN's lattice, with one mean-value k-point and smooth cutoffs centred on 300 eV (HSE06 and HISS) and 360 eV (DD-r²SCAN and r²SCAN). The defect's runs and the band edges take large frozen cores for As. Each charge's start came from a search of many sites, shapes and spins in r²SCAN and HSE06, on an earlier build. HSE06 relaxed those starts. To find two states that a downhill path joins, one charge's structure is then given the other charge and relaxed. Each method relaxed both states at those spins, and followed each along the line through the minima, with closed shells kept unpolarised. Lower electronic states were searched for at both minima's structures, and not at the other points. The points take a looser SCF tolerance than the default, which moved a test's energy by under 0.2 meV. Where the carrier leaves its orbital on the defect, the difference of the two curves is extended as a straight line. Levels have Kumagai and Oba's correction (Phys. Rev. B 89, 195205), and count from that method's own band edges. The ions beyond the cell are added, as a second vibration that a point charge displaces, to the relaxation energies, Huang–Rhys factors, light, barriers and cross-sections. Cross-sections follow Alkauskas, Yan and Van de Walle (Phys. Rev. B 90, 075202), on each method's anharmonic curves. All take HSE06's electron–phonon coupling with the bands within 26 meV of the edge, uncorrected for the cell's charge, and a point charge's Sommerfeld factor at HSE06's harmonic mean mass. That analysis is by our own code. There is no spin–orbit coupling, dispersion term, vibrational entropy or narrowing of the gap by vibrations.", "lab_check": {"result": "This kind missed most of the marks that were set before it was compared with measurements. Only its levels passed. The figures are HSE06's, mostly for Si, Ge and GaN, and no gate oxide or silicon nitride was checked.", "levels": "Passed in HSE06 and DD-r²SCAN, and missed in the other two. 55 of 57 were found, and missed by 0.13 eV on average (10% of the gap), and by up to 0.67. DD-r²SCAN's missed by 0.13, HISS's by 0.18 and r²SCAN's by 0.28. Differences within a host missed by 0.14 eV, which is 90% of their mean size, though those over 0.2 eV had the right sign in 93% of pairs. The only three in oxides (Ga₂O₃ and ZnO) were all about 0.4 eV too shallow (34 to 71% of their depth). HSE06's gaps of GaN and AlN are 8% too narrow, and the other hybrids' 5 to 16% too wide. Oxides' gaps may be further off.", "relaxation_energies": "Missed. 20 were too large by 0.17 eV on average (53% of the measured mean), as an offset and not a factor, and the other hybrids' were larger still. In GaN about 0.07 eV of that comes from how the measured ones are defined. Changes within a host were good to 28%, and those over 0.1 eV had the right sign in 96% of pairs. Ten phonon energies were 37% too low, largely as they leave out the ions beyond the cell.", "light": "Missed. All 16 energies were too low, by 0.45 eV on average (17%; DD-r²SCAN's missed by 12% and HISS's by 11%) and by up to 1.3 in ZnO, though changes over 0.2 eV within a host all had the right sign. Ten widths in GaN were within 11% on average, but their order was unreliable.", "cross_sections": "Missed badly. 30 of 44 got a value. The 16 that release under three times their relaxation energy were off by a median factor of 10, and by up to 10⁵. The other 14 were off by a median factor of about 6,000, and by up to 10¹⁰ or more, nearly all too low, as were all 7 at attractive centres.", "barriers": "Missed. The cross-sections' own had a value for only 11, which missed by 0.02 eV on average, or as much as their size. Of the 16 classical barriers on the curves, 8 were under 0.1 eV, and the rest were 0.12 to 2.3 eV. So a high barrier or a small cross-section here doesn't show that the real capture is slow."}, "known_error": "A random sample, of 69 levels of 25 defects, was repeated in HSE06 in a cell about twice as large, at one k-point. In gaps over 2 eV the levels moved by 0.3% of the gap on average, the relaxation energies by 1.5% of their mean and the barriers by 5% of theirs. In narrower gaps those were 1.3%, 7% and 27%, the last mostly in a few cases. Cross-sections typically moved under twofold, but at worst by over 10⁵ (in Ge). By the later, fuller set of those repeats, about one in nine distances between the minima, and one in seven Huang–Rhys factors, moved by 10% or more. Searching 26 crossings in all coordinates changed their barriers by about 20% of their mean, and lowered 5 by over 0.1 eV. In a small cell, VASP's HSE06 repeated 172 sums of the two relaxation energies to 0.3% of their mean in the wider gaps, and to 0.5% in the narrower. In one more it ended in another electronic state, and was 55% higher. A barrier that rests on an extended curve is rough. Searching 61 defects again, with three times the random moves, found a lower state at 7 of their 183 stable charges (4%).", "definitions": "Q is the mass-weighted distance along the straight line from the higher charge's minimum (x = 0) to the lower's (x = 1). A charge's relaxation energy is its energy at the other's structure above its own minimum. Its phonon energy is from the cell's curvature along Q about that minimum, and its Huang–Rhys factor counts the phonons in its relaxation. A barrier on the curves is the least classical energy at which the two states meet, with the carrier at its band's edge. Tunnelling or a crossing off the line can make a real activation energy far lower, and a repulsive centre's field adds to it. Marcus's is (released − λ)²/4λ, for the mean relaxation energy λ, where the two are within twofold. A capture is inverted if it releases more than the final charge's relaxation energy. Light's energies are vertical ones, between the level and that band's edge. They're given where they lie in the gap and both charges keep the carrier on the defect, and don't show that it glows. A width is at half height, for a Gaussian. It takes one vibration along the line for all those in the cell, and so is narrower than they would give wherever soft and stiff ones both take part. A cross-section is for direct capture by many phonons alone, into one final structure, and is the coefficient over √(3kT/m), with the density-of-states mass. It leaves out capture through excited or hydrogen-like states, other vibrations, Auger capture and light, so a real one can be far larger. The carrier is taken to be in its band, though many oxides trap holes by themselves. A host's atom between the sites, with an empty site beside it, has sometimes just swung aside by about 1 Å, with its bonds whole. A small v is a vacancy.", "notes_with_values_in_HSE06_unless_they_name_another_method": ["Some of these results are doubtful; see the notes after them."], "band_gap_eV": {"HSE06": 1.35, "DD-r²SCAN": 1.35, "HISS": 1.72, "r²SCAN": 0.96}, "level_above_valence_band_eV": {"HSE06": 0.94, "DD-r²SCAN": 1.01, "HISS": 1.28, "r²SCAN": 0.81}, "distance_between_the_minima_u½Å": {"HSE06": 9.93, "DD-r²SCAN": 9.96, "HISS": 9.98, "r²SCAN": 13.57}, "longest_move_of_an_atom_Å": {"HSE06": 0.78, "DD-r²SCAN": 0.78, "HISS": 0.77, "r²SCAN": 0.78}, "part_of_each_relaxation_energy_from_ions_beyond_the_cell_eV": 0.01, "states": [{"charge": -1, "net_spin_μB": 1, "structure_in_HSE06": "One Si lies on a 4-fold site of As, with 4 Ga at 2.35 to 2.41 Å. A 4-fold site of As is empty, 4.01 Å from the Si. Of the host's other atoms, these have drawn together: Ga–Ga from 4.01 to 2.86 Å.", "relaxation_energy_eV": {"HSE06": 0.5, "DD-r²SCAN": 0.54, "HISS": 0.74, "r²SCAN": 0.48}, "phonon_energy_meV": {"HSE06": 9, "DD-r²SCAN": 10, "HISS": 11, "r²SCAN": 9}, "Huang_Rhys_factor": {"HSE06": 53.0, "DD-r²SCAN": 55.0, "HISS": 69.0, "r²SCAN": 52.0}}, {"charge": -2, "net_spin_μB": 0, "structure_in_HSE06": "One Si lies 0.34 Å from a 4-fold site of As, with 4 Ga at 2.39 to 2.51 Å. A 4-fold site of As is empty, 3.68 Å from the Si. Of the host's other atoms, these have drawn together: Ga–Ga from 4.01 to 2.76 Å and Ga–Ga from 4.01 to 2.83 Å.", "relaxation_energy_eV": {"HSE06": 0.54, "DD-r²SCAN": 0.49, "HISS": 0.55, "r²SCAN": 0.5}, "phonon_energy_meV": {"HSE06": 13, "DD-r²SCAN": 13, "HISS": 13, "r²SCAN": 11}, "Huang_Rhys_factor": {"HSE06": 40.0, "DD-r²SCAN": 38.0, "HISS": 42.0, "r²SCAN": 44.0}}], "electron_capture": {"reaction": "Si_As–v_As(-1) + e⁻ → Si_As–v_As(-2)", "centre": "repulsive", "energy_released_eV": {"HSE06": 0.41, "DD-r²SCAN": 0.34, "HISS": 0.44, "r²SCAN": 0.15}, "barrier_on_the_curves_eV": {"HSE06": 0.02, "DD-r²SCAN": 0.04, "HISS": 0.02, "r²SCAN": 0.22}, "Marcus's_barrier_eV": {"HSE06": 0.01, "DD-r²SCAN": 0.02, "HISS": 0.02, "r²SCAN": 0.06}, "absorbed_light_that_frees_the_carrier_eV": {"HSE06": 0.91, "DD-r²SCAN": 0.88, "HISS": 1.18, "r²SCAN": 0.63}, "direct_multiphonon_cross_section_at_300_K_cm²": {"HSE06": 2.5e-15, "DD-r²SCAN": 1.3e-15, "HISS": 3.4e-15}, "its_range_among_the_hybrids_in_decades": 0.4, "in_HSE06": {"coupling_eV_per_u½Å": 0.0093, "coupling_taken_at": "Si_As–v_As(-2)", "Sommerfeld_factor_at_300_K": 0.24, "coefficient_at_300_K_cm³_per_s": 1.2e-07, "cross_section_cm²": {"150 K": 1.3e-15, "450 K": 2.8e-15}, "its_activation_energy_near_300_K_eV": 0.01}}, "hole_capture": {"reaction": "Si_As–v_As(-2) + h⁺ → Si_As–v_As(-1)", "centre": "attractive", "energy_released_eV": {"HSE06": 0.94, "DD-r²SCAN": 1.01, "HISS": 1.28, "r²SCAN": 0.81}, "barrier_rests_on_an_extended_curve_in": "HSE06, DD-r²SCAN, HISS and r²SCAN", "barrier_on_the_curves_eV": {"HSE06": "0.5 to 1.0, by where the extension begins", "DD-r²SCAN": "0.5 to 1.2, by where the extension begins", "HISS": "0.5 to 0.9, by where the extension begins", "r²SCAN": "0.1 to 0.5, by where the extension begins"}, "Marcus's_barrier_eV": {"HSE06": 0.09, "DD-r²SCAN": 0.12, "HISS": 0.16, "r²SCAN": 0.05}, "emitted_light_eV": {"HSE06": 0.44, "DD-r²SCAN": 0.46, "HISS": 0.54, "r²SCAN": 0.33}, "its_width_at_0_K_eV": {"HSE06": 0.09, "DD-r²SCAN": 0.08, "HISS": 0.11}, "no_cross_section": "The curves give none."}, "agreement_between_methods": {"the_level_lies": {"in the gap's upper half": "HSE06, DD-r²SCAN, HISS and r²SCAN"}, "the_electron's_capture_is": {"not inverted": "HSE06, DD-r²SCAN, HISS and r²SCAN"}, "the_hole's_capture_is": {"inverted": "HSE06, DD-r²SCAN, HISS and r²SCAN"}, "range_of_λ_among_the_hybrids_as_percent_of_its_mean": 23}, "atoms_in_HSE06": {"orbital_that_takes_the_carrier": "By Löwdin's projections at x = 0.43 and one k-point, which can make like atoms differ, it has 26% on Ga3 (mostly p), 9% on Ga4 (mostly p) and 8% on Ga2 (mostly s), and 13% on the half of the atoms that is furthest from the defect.", "bonds_and_near_distances_that_change_most_Å_from_-1_to_-2": ["Ga3–Ga4 4.169 → 2.826", "Ga2–Ga4 4.075 → 3.629", "Ga1–Ga4 4.005 → 3.601", "Ga3–As2 2.499 → 2.783", "Ga4–Si1 2.353 → 2.510", "Ga2–Ga1 2.864 → 2.765", "As3–Ga4 2.422 → 2.499", "Ga2–Ga3 3.651 → 3.575", "Ga2–As1 2.634 → 2.706"], "shortest_distances_between_a_vacancy's_neighbours_Å": ["Ga–Ga 2.86 → 2.76 (4.01 in the perfect crystal)", "Ga–Ga 4.17 → 2.83 (4.01 in the perfect crystal)", "Ga–Ga 3.49 → 3.54 (4.01 in the perfect crystal)", "Ga–Ga 3.65 → 3.57 (4.01 in the perfect crystal)", "Ga–Ga 4.01 → 3.60 (4.01 in the perfect crystal)", "Ga–Ga 4.07 → 3.63 (4.01 in the perfect crystal)"], "columns": "atom | place at x = 0, in Å from the defect's middle | move to x = 1, in Å | moments at x = 0 and 1, in μB | Bader charges likewise", "nearest_atoms": ["Si1 | 0.03 -1.42 -1.42 | -0.13 0.23 0.23 | 0.00 0.00 | -0.27 -0.28", "Ga1 | 1.32 2.41 0.45 | 0.18 -0.03 -0.01 | 0.04 0.00 | 0.55 0.57", "Ga2 | 1.40 0.35 2.44 | 0.11 0.06 -0.05 | 0.09 0.00 | 0.56 0.56", "Ga3 | -1.35 2.75 2.67 | -0.17 -0.43 -0.38 | 0.33 0.00 | 0.52 0.50", "Ga4 | -1.62 -0.23 -0.23 | 0.17 0.54 0.53 | 0.02 0.00 | 0.51 0.47", "Ga5 | 1.37 -0.02 -2.79 | -0.05 -0.01 0.07 | 0.00 0.00 | 0.66 0.63", "Ga6 | 1.37 -2.80 -0.02 | -0.05 0.09 -0.01 | 0.00 0.00 | 0.66 0.63", "Ga7 | -1.42 -2.78 -2.77 | 0.01 0.14 0.13 | 0.00 0.00 | 0.64 0.64", "As1 | 0.03 -1.23 4.05 | 0.02 0.03 -0.03 | 0.00 0.00 | -0.79 -0.79", "As2 | -0.05 4.22 4.22 | -0.09 -0.21 -0.21 | 0.05 0.00 | -0.81 -0.78", "As3 | -2.91 -1.42 1.44 | 0.00 0.04 -0.01 | 0.00 0.00 | -0.82 -0.82"]}, "curves_in_HSE06": {"columns": "x | Q in u½Å | the cell's energy in eV above its own minimum, of Si_As–v_As(-1) | of Si_As–v_As(-2). Brackets mark a point that the curve leaves out, as one charge's electrons are changing their state there or before it, and a dash one that wasn't obtained.", "points": ["-1.30 | -12.95 | 2.609 | (3.385)", "-0.99 | -9.84 | 1.417 | 2.183", "-0.69 | -6.83 | 0.632 | 1.373", "-0.39 | -3.82 | 0.179 | 0.866", "0.00 | 0.00 | 0.000 | 0.521", "0.14 | 1.42 | 0.018 | 0.434", "0.29 | 2.84 | 0.066 | 0.352", "0.43 | 4.26 | 0.134 | 0.268", "0.57 | 5.67 | 0.213 | 0.182", "0.71 | 7.09 | 0.299 | 0.099", "0.86 | 8.51 | 0.387 | 0.031", "1.00 | 9.93 | 0.481 | 0.000", "1.32 | 13.11 | (0.942) | 0.333", "1.41 | 13.98 | (1.253) | 0.633", "1.55 | 15.37 | (2.103) | 1.475", "1.66 | 16.52 | (3.326) | 2.695"]}, "host_crystal": {"primitive_cell_Å": ["2.8340 -2.8341 0.0000", "-2.8340 0.0000 -2.8340", "2.8340 2.8341 0.0000"], "supercell_matrix": [[3, 6, 3], [3, 0, 3], [3, 0, -3]], "nearest_image_Å": 17, "means_over_directions_in_r²SCAN": {"optical_permittivity": 11.67, "static_permittivity": 13.6, "mean_longitudinal_optical_phonon_meV": 36}, "masses_of_one_band_and_valley_in_HSE06": {"electron": {"density_of_states": 0.061, "harmonic_mean": 0.061}, "hole": {"density_of_states": 0.58, "harmonic_mean": 0.13}}}, "notes_on_the_results": {"notes_with_values_in_HSE06_unless_they_name_another_method": ["This Si_As–v_As(-1) lies 0.04 eV above the lowest that was found at that charge, though at one k-point that may only reflect how it's turned. The level between the two charges' lowest states is at 0.98 eV from the valence band's edge.", "Si_As–v_As(-1) is never the lowest charge (a negative U), by at least 0.07 eV: 0 and -2 are equal at 1.04 eV from the valence band's edge.", "In the search for starts this pair at -2 lay above its separated parts at every Fermi level, so there it isn't bound, and would last only while they can't move.", "In HSE06, DD-r²SCAN, HISS and r²SCAN an atom moves by over 0.6 Å, so one straight vibration describes the change only roughly.", "In r²SCAN an atom ended over 0.25 Å from its start, so the values are for another structure than HSE06's.", "In r²SCAN the range of the hole's barrier includes an extension from a point at which two orbitals seem to mix, which tends to be too high.", "In r²SCAN the carrier changes its orbital on the defect between the minima. The curves keep to one orbital, so barriers beyond that change are less sure.", "In this host bonds that should be equal can come out slightly unequal. "]}, "run_times": ["HSE06 relaxation and search for lower electronic states in our DFT code, 3 runs (215 atoms): 24 to 45 s each on one H100.", "HSE06 in our DFT code: both charges' relaxations, the points of both curves, and the searches for lower electronic states (215 atoms): 287 s on one H100.", "HSE06 relaxation of the perfect supercell, and band edges in the primitive cell, in our DFT code (216 atoms): 13 s on one H200.", "HSE06 electron–phonon couplings with the band edges in our DFT code (215 atoms): 169 s on one H100.", "DD-r²SCAN in our DFT code: both charges' relaxations, the points of both curves, and the searches for lower electronic states (215 atoms): 434 s on one H100.", "DD-r²SCAN relaxation of the perfect supercell, and band edges in the primitive cell, in our DFT code (216 atoms): 17 s on one H100.", "HISS in our DFT code: both charges' relaxations, the points of both curves, and the searches for lower electronic states (215 atoms): 347 s on one H100.", "HISS relaxation of the perfect supercell, and band edges in the primitive cell, in our DFT code (216 atoms): 24 s on one H100.", "r²SCAN in our DFT code: both charges' relaxations, the points of both curves, and the searches for lower electronic states (215 atoms): 2,545 s on 32 vCPUs (AMD EPYC 9755).", "r²SCAN relaxation of the perfect supercell, and band edges in the primitive cell, in our DFT code (216 atoms): 34 s on 32 vCPUs (AMD EPYC)."]}